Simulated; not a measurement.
{"formula": "HfPt12In3", "space_group": "P4/mmm", "property": "electric field gradients and quadrupole couplings", "method": {"name": "r²SCAN", "program": "dft", "known_error": "These runs use's own PAW data, which differ from the ground state's."}, "notes": ["The gradients are for atoms at rest. Vzz is the tensor's principal value of largest size. A coupling is the size of eQVzz/h, for the isotope's tabulated quadrupole moment Q (Stone, IAEA, INDC(NDS)-0833, 2021). A site's number counts its element's sites in the structure's order.", "Spin–orbit coupling is left out, which can move the gradients at and beside Hf, Pt and In. In our tests it moved some heavy elements' by next to nothing, and Bi's in Bi₂Se₃ by over half."], "caution": "Some of these results are doubtful; see the notes after them.", "values": {"sites": {"Hf": {"Vzz_1e21_V_per_m2": -2.23, "asymmetry": 0.0, "isotope": "177Hf", "quadrupole_coupling_size_MHz": 181, "highest_NQR_line_MHz": 38.9}, "Pt1": {"Vzz_1e21_V_per_m2": -10.9, "asymmetry": 0.0, "Vzz_axis": "along c"}, "Pt2": {"Vzz_1e21_V_per_m2": -9.14, "asymmetry": 0.0, "Vzz_axis": "along c"}, "Pt3": {"Vzz_1e21_V_per_m2": -8.79, "asymmetry": 0.0, "Vzz_axis": "along c"}, "Pt4": {"Vzz_1e21_V_per_m2": -9.14, "asymmetry": 0.0, "Vzz_axis": "at right angles to c"}, "Pt5": {"Vzz_1e21_V_per_m2": -10.8, "asymmetry": 0.08, "Vzz_axis": "at right angles to c"}, "In1": {"Vzz_1e21_V_per_m2": null}, "In2": {"Vzz_1e21_V_per_m2": 0.93, "asymmetry": 0.0, "isotope": "115In", "quadrupole_coupling_size_MHz": 17.3, "highest_NQR_line_MHz": 2.88}}}, "structure": {"cell": {"a": 4.013, "c": 16.038}, "sites": [["Hf", "1a", 0, 0, 0], ["Pt", "1c", 0.5, 0.5, 0], ["Pt", "1d", 0.5, 0.5, 0.5], ["Pt", "2h", 0.5, 0.5, 0.2489], ["Pt", "4i", 0, 0.5, 0.1223], ["Pt", "4i", 0, 0.5, 0.3751], ["In", "1b", 0, 0, 0.5], ["In", "2g", 0, 0, 0.2515]], "relaxed_in": "r²SCAN", "starting_structure": "a calculated one from the Alexandria database"}, "ground_state": {"method": "r²SCAN", "program": "dft", "energy_above_hull_meV_per_atom": 0, "magnetic_order": "none"}, "notes_on_the_results": {"notes": ["In 10²¹ V/m², Vzz comes out as +0.04 (asymmetry 0.00) at In1. That isn't given as a value, since it changes much with the k-points.", "By Löwdin's projections in the DFT code, Pt1's d orbitals hold 8.95 electrons, and dxy + dx²−y² − (dxz + dyz)/2 − dz² is 0.00, with z along the axis of Vzz; Pt4's d orbitals hold 8.99 electrons, and dxy + dx²−y² − (dxz + dyz)/2 − dz² is +0.03, with z along the axis of Vzz; Pt5's d orbitals hold 9.02 electrons, and dxy + dx²−y² − (dxz + dyz)/2 − dz² is +0.06, with z along the axis of Vzz. These counts move charge from anions to cations, so they compare only between sites with like neighbours, and to about 0.03 electron. A positive imbalance makes Vzz more positive, but uneven p orbitals, which aren't counted, often outweigh it.", "The gradient at Pt1, Pt2, Pt3, Pt4 and Pt5 is what is left of large parts that cancel.", "At Hf and In2, a coarser mesh of k-points may change the gradient by up to a quarter, or by 0.04 × 10²¹ V/m² where it is small.", "We haven't compared a gradient at Pt1, Pt2, Pt3, Pt4 and Pt5 with measurement, so the known error doesn't cover it."]}, "run_times": {"this_property": ["r²SCAN single point with electric field gradients (16 atoms, 726 k-points): 96 s on 4 vCPUs (Intel Xeon).", "r²SCAN single point with electric field gradients on a coarser k-mesh as a check (16 atoms, 324 k-points): 75 s on 4 vCPUs (Intel Xeon).", "r²SCAN single point (16 atoms, 864 k-points): 30 s on 16 vCPUs (AMD EPYC).", "Together these used 19 vCPU-minutes."]}}